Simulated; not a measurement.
{"formula": "Ba2IrCuAl4", "space_group": "Amm2", "property": "relaxed structure and formation energy", "method": {"name": "r²SCAN", "program": "dft", "known_error": "On alloys and other crystals with few anions or none in our tests, it missed measured formation enthalpies by 0.05 eV per atom and volumes by 1.5% on average. Its competing phases and elements may have used any of our builds. Put on one zero, their energies agreed within 0.13 meV per atom in nine of ten, but about one magnetic run in fifty ended in another state."}, "notes": ["A learned potential took the relaxation's first steps, and DFT finished it. No distortion of lower symmetry was looked for, except any that an order of spins or orbitals brings, so the crystal may be unstable against one.", "The values with spin–orbit coupling rest on a further run, with no atom moved. All the others leave it out.", "The hull is built from a list of measured and predicted phases of these elements, in the same method. Most of those were relaxed by a learned potential and then loosely by DFT, which in a few left the potential's cell as it was.", "In our tests the cohesive energies of 22 transition metals missed by 0.4 eV per atom on average, and a compound carries its elements' errors in proportion.", "The states at the Fermi level are averaged over about 0.1 eV.", "A label such as Ba1 counts that element's sites, in the structure's order.", "The formation energy is relative to bcc Ba, fcc Ir, fcc Cu and fcc Al.", "Our list of phases has no other structure of this formula, so none was compared."], "values": {"formation_energy_eV_per_atom": -0.496, "energy_above_hull_meV_per_atom": 6, "cohesive_energy_eV_per_atom": 4.18, "band_gap_eV": 0.0, "states_at_fermi_level_per_eV_per_atom": 0.54, "unenhanced_sommerfeld_coefficient_mJ_per_K2_per_mol_of_atoms": 1.27, "density_g_per_cm3": 5.54, "volume_Å3_per_atom": 23.9, "magnetic_order": "none", "formation_energy_with_spin_orbit_eV_per_atom": -0.492, "band_gap_with_spin_orbit_eV": 0.0, "states_at_fermi_level_with_spin_orbit_per_eV_per_atom": 0.52, "dimensions_of_bonding": 3, "is_polar": true, "nearest_neighbours_Å": {"Cu–Al": 2.5, "Ir–Al": 2.53, "Ba–Ir": 3.22, "Ba–Cu": 3.3}, "neighbours": {"Ba1": "3 Ir (1 at 3.22 and 2 at 3.64 Å), 10 Al (2 at 3.56, 4 at 3.63 and 4 at 3.83 Å) and 2 Ba at 3.79 Å", "Ba2": "3 Cu (1 at 3.30 and 2 at 3.57 Å), 10 Al (2 at 3.59, 4 at 3.66 and 4 at 3.81 Å) and 4 Ba (2 at 3.79 and 2 at 4.23 Å)", "Ir": "6 Al (4 at 2.53 and 2 at 2.55 Å) and 3 Ba (1 at 3.22 and 2 at 3.64 Å)", "Cu": "6 Al (2 at 2.50 and 4 at 2.55 Å) and 3 Ba (1 at 3.30 and 2 at 3.57 Å)", "Al1": "1 Cu at 2.50 Å, 2 Ir at 2.53 Å, 3 Al (1 at 2.71 and 2 at 2.72 Å) and 5 Ba (1 at 3.56, 2 at 3.66 and 2 at 3.83 Å)", "Al2": "1 Ir at 2.55 Å, 2 Cu at 2.55 Å, 3 Al at 2.72 Å and 5 Ba (1 at 3.59, 2 at 3.63 and 2 at 3.81 Å)"}, "lowest_mixture_of_other_formulas": [{"formula": "BaIrAl2", "space_group": "Cmcm", "share_of_atoms": 0.5, "formation_energy_eV_per_atom": -0.686, "structure_is_by_analogy": true}, {"formula": "BaCuAl2", "space_group": "Cmcm", "share_of_atoms": 0.5, "formation_energy_eV_per_atom": -0.318, "structure_is_by_analogy": true}], "energy_above_that_mixture_meV_per_atom": 6}, "structure": {"cell": {"a": 7.313, "b": 4.229, "c": 12.365}, "sites": [["Ba", "2a", 0, 0, 0], ["Ba", "2b", 0.5, 0, 0.0805], ["Ir", "2a", 0, 0, 0.2607], ["Cu", "2b", 0.5, 0, 0.8134], ["Al", "4c", 0.185, 0, 0.7341], ["Al", "4c", 0.3139, 0, 0.3495]], "relaxed_in": "r²SCAN", "before_relaxation": {"source": "a calculated one from the Open Quantum Materials Database", "space_group": "Amm2", "cell": {"a": 7.351, "b": 4.236, "c": 12.315}, "sites": [["Ba", "2a", 0, 0, 0], ["Ba", "2b", 0.5, 0, 0.0849], ["Ir", "2a", 0, 0, 0.264], ["Cu", "2b", 0.5, 0, 0.8172], ["Al", "4c", 0.1863, 0, 0.7326], ["Al", "4c", 0.3129, 0, 0.3561]]}}, "notes_on_the_results": {"notes": ["No moments survive from a start with parallel spins."]}, "run_times": {"relaxation_and_ground_state": ["The learned potential PET-MAD, first guess at the structure, which DFT may not use (8 atoms): 14 s on 4 vCPUs (AMD EPYC).", "r²SCAN single point, 4 runs (8 atoms): from 13 s (162 k-points, light settings) to 31 s (480 k-points) on 4 vCPUs (Intel Xeon), summing to 94 s.", "r²SCAN relaxation (8 atoms, 225 k-points, 5 steps): 12 s on 16 vCPUs (Intel Xeon).", "r²SCAN single point with band energies (8 atoms, 240 k-points, bands at 208 k-points): 8 s on 16 vCPUs (AMD EPYC).", "r²SCAN single point with density of states (8 atoms, 96 k-points, 768-point k-mesh for the density of states): 15 s on 4 vCPUs (Intel Xeon).", "r²SCAN+SOC single point with density of states (8 atoms, 96 k-points, 768-point k-mesh for the density of states): 17 s on 16 vCPUs (AMD EPYC).", "Together these used 18 vCPU-minutes."]}}